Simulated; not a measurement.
{"formula": "SrMgTe2", "space_group": "R-3m", "property": "band gap", "method": {"name": "HSE06, without phonons or spin–orbit coupling, but for the values that name the coupling", "program": "dft", "known_error": "In our tests on 150 semiconductors to which it gave 1 to 4 eV, HSE06 missed the measured gap by 0.3 eV on average, and was up to about 1 eV too narrow in ionic ones."}, "notes": ["The change that spin–orbit coupling makes to the gap is from HSE06 made self-consistent with it.", "In our tests on 16 gaps under 4 eV, HSE06 with the coupling was 0.2 eV narrower than measured on average, and it can be 1 eV narrower in an ionic crystal.", "Coordinates of k are in the reciprocal axes of the conventional cell."], "values": {"band_gap_eV": 2.48, "gap_type": "indirect", "valence_top_at": "Γ", "conduction_bottom_at": "zone-boundary point k = (0, 0.5, 1)", "least_direct_gap_eV": 2.89, "least_direct_gap_at": "Γ", "band_gap_with_spin_orbit_eV": 2.23, "least_direct_gap_with_spin_orbit_eV": 2.64}, "structure": {"cell": {"a": 4.443, "c": 21.936}, "sites": [["Sr", "3a", 0, 0, 0], ["Mg", "3b", 0, 0, 0.5], ["Te", "6c", 0, 0, 0.2395]], "relaxed_in": "r²SCAN+rVV10", "starting_structure": "a calculated one from the Alexandria database"}, "ground_state": {"method": "r²SCAN+rVV10", "program": "dft", "energy_above_hull_meV_per_atom": 57, "band_gap_eV": 2.16, "band_gap_with_spin_orbit_eV": 1.94, "magnetic_order": "none"}, "run_times": {"this_property": ["HSE06 single point, 2 runs (4 atoms): 6 s (32 k-points) and 8 s (108 k-points) on 16 vCPUs (AMD EPYC).", "HSE06+SOC single point (4 atoms, 32 k-points): 14 s on 16 vCPUs (AMD EPYC).", "Together these used 7.5 vCPU-minutes."]}}